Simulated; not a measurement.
{"formula": "VAu8", "space_group": "I4/mmm", "property": "orbital make-up of the electronic states", "method": {"name": "r²SCAN, with Löwdin's projections of the states", "program": "our DFT code", "known_error": "In our tests on 61 crystals, our DFT code and VASP agreed within 0.05 eV on a centre and 1 point on a share nine times in ten, but another choice of orbitals often changes a share by 10 to 60% of itself, and typically moves a centre by 0.1 eV, or by 0.3 for an early metal's d and 0.7 for a metal's p."}, "notes": ["Our DFT code projects the states on free atoms' orbitals, made orthogonal by Löwdin's method, and our own script averages over energy, so counts and shares are approximate.", "A shell's centre is the mean energy of the middle 80% of its filled states, over all its element's atoms, and its marks are the means around their 10% and 90% points. Its count includes its share of the bonds, so a formally empty shell has one too.", "Energies are from the Fermi level, and states are counted down to −12 eV, or −17 for V 3d. A shell may have gaps between its marks, so its centre is a mean and needn't be a level. Weight in a distant band can pull a mark far out, and the centre too.", "Densities of states are of both spins, and are converged to about 5%, except beside narrow peaks and in dips. Those at the Fermi level are averaged over about 0.1 eV, so beside a steep edge they take in its tail.", "These states are calculated without spin–orbit coupling, which would split Au 5d.", "The remaining notes are on the crystal's structure and ground state.", "r²SCAN can give a metal moments that are too large, or that the real one lacks, and can choose the wrong order."], "caution": "Some of these results are doubtful; see the notes after them.", "structure": {"cell": {"a": 8.854, "c": 3.989}, "sites": [["V", "2a", 0, 0, 0], ["Au", "8h", 0.3377, 0.3377, 0], ["Au", "8i", 0.33, 0, 0]], "relaxed_in": "r²SCAN", "starting_structure": "a calculated one, made by putting other elements into a structure from the Materials Project or the Crystallography Open Database and relaxing it with the learned potential PET-OMat"}, "values": {"filled_shells": {"V 3d": {"electrons_per_atom": 3.8, "centre_eV": -1.4, "lower_mark_eV": -5.1, "upper_mark_eV": -0.2}, "Au 5d": {"electrons_per_atom": 9.7, "centre_eV": -4.4, "lower_mark_eV": -6.4, "upper_mark_eV": -2.4}}, "states_at_the_fermi_level_per_eV_per_atom": 0.5, "mean_states_per_eV_per_atom_in_ranges_from_the_fermi_level": {"−1.5 to 0 eV": 0.48, "−0.3 to 0 eV": 0.63, "0 to 0.3 eV": 0.4, "0 to 1.5 eV": 0.4}, "shares_at_the_fermi_level_percent": {"V 3d": 37, "Au 5d": 23, "the rest": 40}, "states_at_the_fermi_level_per_eV_per_atom_of_its_element": {"V 3d": 1.67, "Au 5d": 0.13}}, "ground_state": {"method": "r²SCAN", "program": "our DFT code", "energy_above_hull_meV_per_atom": 40, "magnetic_order": "antiferromagnetic", "kind_of_order_is_decided_in_this_method": false}, "notes_on_the_results": {"notes": ["Within 1.5 eV of the Fermi level the density of states, per eV and atom and averaged over about 0.1 eV, is highest (0.69) at −0.45 eV. It stays above half of that from −0.83 to +0.28 eV. Within 1.5 eV of the Fermi level it is lowest (0.25) at −1.05 eV.", "The rest of the states lies in shells that aren't named, such as most elements' outer s, or in no orbital, as between the atoms. At the Fermi level it is so large that the named shells are a poor description. Most metals' empty p shells aren't projected on, so their neighbours' counts and shares take in part of that weight.", "The remaining notes are on the crystal's structure and ground state.", "The magnetic order is undecided, since the lowest states are too close to rank with confidence."]}, "run_times": {"this_property": ["Our DFT code, r²SCAN single point with density of states (18 atoms, 180 k-points, 1,089-point k-mesh for the density of states, spin-polarised): 3.2 min on 16 vCPUs (AMD EPYC)."]}}